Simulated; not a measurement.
{"step": "CH3CNCH2* → CH2CNCH2* + H*", "face": "θ-CuAl₂(001)", "about": "Part of a network of reactions for the thermal atomic layer deposition of CuAl2 on itself. The slab was cut from the crystal at rev-vdW-DF2's lattice (a = 6.044, c = 4.870 Å), and is 7.1 Å thick, with its lowest 55% of atoms held and Al outermost. In rev-vdW-DF2 it had the lowest surface energy of 29 endings of 9 low-index faces that aren't polar, each in its smallest cell, at chemical potentials midway between those of the film's equilibria with its two neighbouring solids. In rev-vdW-DF2's tests of this slab with Cl, CO and an adatom, a finer k-mesh than the energies' moved an energy of adsorption by up to 0.07 eV (5.8%), a wider cell (where the site was the same) by 0.02 eV (1.8%), and more held layers by 0.10 eV (8.0%), where the percentages are of those energies' mean size. The film is taken to be this form of the crystal, though it may grow in another, or be amorphous.", "method": "Plane-wave PAW DFT in our DFT code. rev-vdW-DF2 made the structures and vibrations, from starts that learned potentials proposed, and r²SCAN+rVV10, optB88-vdW and RPBE are single points on those structures. optB88-vdW is close kin to rev-vdW-DF2, so their agreement shows little, and RPBE has no dispersion, so it binds large fragments too weakly. A star marks what is adsorbed. Each fragment is alone in its cell on a clean face, where a film that grows is crowded and rough. Energies are electronic, with no zero-point energy unless they say so. The slab is Al64Cu24, with its lowest 48 atoms held, in a cell of 1.46 nm² by 25 Å, with a dipole correction. Its k-mesh is 3×3 for structures and 3×3 for energies, which are extrapolated from a Gaussian smearing of 0.2 eV. Each energy had a search for lower electronic states. rev-vdW-DF2's also tested for a magnet, and the other methods have spin only where it found one. Wavenumbers are with the slab held still, so by the reduced mass the stretch of a bond to one of its atoms is too low, by up to about half where that atom is much the lighter. Reactants and products are each at their lowest found, and apart, from runs that aren't among those timed here. Atoms count as bonded within 1.22 times the sum of their covalent radii plus 0.1 Å, and hollows of different stacking aren't told apart.", "search": "The learned potential PET-MAD began 18 scans and 40 guesses with the bonds half made, and refined the lowest, which it also tried at 24 other places. Another learned potential climbed from 32 copies of the lowest tops. DFT tried 3 of the lowest paths, and a lower one may exist. Moves between sites and conformers are taken to be faster than the step. One calculator jumped between all these structures, which is the likely cause of any warning on its trajectory's energy.", "known_errors": ["Against 15 barriers of small molecules on Ru, Rh, Ir and NiAl, derived from measurements (three are those of functionals that match molecular beams, one of them RPBE), the mean absolute error was 0.41 eV (46% of the mean size) in rev-vdW-DF2, 0.50 (55%) in r²SCAN+rVV10, 0.35 (39%) in optB88-vdW and 0.16 (18%) in RPBE. On average rev-vdW-DF2 put the 7 from the gas 0.56 eV (77%) too low, the 5 splittings on the surface 0.29 eV (31%) too low and the 3 recombinations 0.28 eV (22%) too high. In rev-vdW-DF2, 29 differences between them of over 0.2 eV (0.87 on average) were 58% off, and 86% had the right sign. So rev-vdW-DF2 missed our pass mark (0.2 eV and 25%, with differences under 50% off and 85% right in sign). RPBE met it. Trends between faces are barely tested. No measured case had a halogen, a precursor or a large ligand, or was on Mo or a silicide.", "A random 162 steps were searched again on PET-MAD alone, about three times as hard and from another seed. In rev-vdW-DF2 its top was over 0.1 eV lower (about 14% of a typical barrier) in 24, and that much higher in 11. Only 10 of the lower ones were converged saddles that lead to the products, and those were at most 0.5 eV lower.", "As a test of the program alone, VASP made r²SCAN+rVV10 single points on the same structures for 1099 steps of smaller fragments without spin. Its barriers differed from our DFT code's by a mean 0.004 eV (0.6% of their mean size), and by at most 0.03."], "outcome": "The top is a saddle that was converged on DFT's forces, with a negative curvature along its mode. DFT relaxations from its two sides gave the structures before and after it. Those could stop at 0.05 eV/Å, so either may be a shelf and no true minimum.", "top_above_the_reactants_eV": {"rev-vdW-DF2": 1.15, "r²SCAN+rVV10": 1.34, "optB88-vdW": 1.09, "RPBE": 1.32, "range": "0.25 eV, 20% of their mean size (0.25 eV without RPBE)"}, "reaction_energy_eV": {"rev-vdW-DF2": 0.09, "r²SCAN+rVV10": 0.16, "optB88-vdW": -0.06, "RPBE": 0.21, "range": "0.27 eV, 208% of their mean size (0.22 eV without RPBE)", "signs": "differ"}, "rates": {"about": "By transition-state theory, at kT/h over the highest in free energy of the top and the two sides, with no tunnelling, diffusion or count of equivalent paths. Where two fragments meet, a constant is per site, and is to be multiplied by both coverages. The adsorbate's atoms vibrate harmonically on a rigid slab, with imaginary modes and those under 50 cm⁻¹ raised to that, which understates the entropy of what is loosely bound.", "°C": [200, 300, 400], "forward": {"rev-vdW-DF2_zero_point_change_to_the_top_eV": -0.21, "rev-vdW-DF2_prefactor_over_the_top_at_300_°C_per_s": "1.9e+12", "log10_rate_constant_per_s": {"rev-vdW-DF2": [2.2, 4.0, 5.3], "r²SCAN+rVV10": [0.2, 2.4, 3.9], "optB88-vdW": [2.9, 4.5, 5.7], "RPBE": [0.4, 2.5, 4.0], "range": [2.7, 2.1, 1.8], "range_without_RPBE": [2.7, 2.1, 1.8]}}, "backward": {"rev-vdW-DF2_zero_point_change_to_the_top_eV": -0.08, "rev-vdW-DF2_prefactor_over_the_top_at_300_°C_per_s": "1.1e+13", "log10_rate_constant_per_s": {"rev-vdW-DF2": [2.5, 4.4, 5.7], "r²SCAN+rVV10": [1.2, 3.3, 4.8], "optB88-vdW": [1.5, 3.6, 5.0], "RPBE": [2.0, 3.9, 5.3], "range": [1.3, 1.1, 0.9], "range_without_RPBE": [1.3, 1.1, 0.9]}}}, "in_rev-vdW-DF2": {"apart": {"CH3CNCH2*": "N to 1 Al; C to 2 Al", "CH2CNCH2*": "C to 1 Al (×2); C to 2 Al; N to 1 Al", "H*": "H to 1 Al"}, "along_the_path": {"before": {"eV_against_the_top_on_the_structures_mesh": -0.97, "parting_C6–H9_Å": 1.1, "bonded": "C to 1 Al; N to 1 Al; C to 2 Al"}, "top": {"eV_against_the_top_on_the_structures_mesh": 0.0, "parting_C6–H9_Å": 1.58, "bonded": "C to 1 Al; N to 2 Al; C to 2 Al; H to 1 Al"}, "after": {"eV_against_the_top_on_the_structures_mesh": -0.95, "parting_C6–H9_Å": 4.52, "bonded": "C to 1 Al (×2); N to 2 Al; H to 1 Al"}}, "at_the_top": {"bonds_to_the_slab_Å": {"C1–Al(s)": [2.07], "N4–Al(s)": [1.95, 1.97], "C5–Al(s)": [2.02, 2.46], "H9–Al(s)": [1.84]}, "own_bonds_Å": {"C1–H2": 1.1, "C1–H3": 1.1, "C1–N4": 1.5, "N4–C5": 1.47, "C5–C6": 1.4, "C6–H7": 1.1, "C6–H8": 1.09}, "bader_charge_e": -2.75, "bader_charges_e": {"C1": -0.34, "H2": -0.01, "H3": 0.0, "N4": -1.57, "C5": -0.44, "C6": -0.07, "H7": 0.03, "H8": 0.03, "H9": -0.39}, "work_function_eV": {"clean": 4.06, "with_it": 4.01}, "largest_move_of_a_slab_atom_Å": 0.58, "wavenumbers_cm-1": "1097i 186 197 236 283 334 372 414 474 508 621 635 790 855 922 963 1075 1126 1138 1154 1305 1410 1439 2901 2953 2997 3081", "structure_Å": "C1 0.00 0.00 1.95; H2 0.75 -0.64 2.45; H3 -0.50 0.60 2.73; N4 -1.01 -0.83 1.21; C5 -1.63 -2.07 1.69; C6 -0.99 -2.90 2.62; H7 -0.21 -2.49 3.28; H8 -1.59 -3.69 3.07; H9 -0.07 -3.97 1.91; Al(s) 0.90 1.07 0.43; Al(s) -0.07 -1.83 -0.20; Al(s) -2.09 0.23 -0.01; Al(s) -3.00 -2.72 0.37; Al(s) 0.67 -4.81 0.44"}}, "doubts": ["Some of these results are doubtful; see the notes after them."], "notes_on_the_results": {"doubts": ["CH2CNCH2* moves an atom of the slab by 0.96 Å, so it doesn't simply lie on the face as that was cut."]}, "run_times": ["a search for a fragment's poses with the learned potential PET-MAD (97 atoms): 547 s on 16 vCPUs (AMD EPYC).", "a search for a step's saddles with the learned potential PET-MAD (97 atoms): 1,403 s on 16 vCPUs (AMD EPYC).", "rev-vdW-DF2 search for a saddle and its ends in our DFT code, with the learned potential PET-MAD choosing the steps (97 atoms): 1,679 s on 16 vCPUs (AMD EPYC).", "rev-vdW-DF2 relaxation of a slab in our DFT code (88 atoms): 45 s on 16 vCPUs (AMD EPYC).", "rev-vdW-DF2 single point on a slab in our DFT code, with a search for lower electronic states, 3 runs (88 to 97 atoms): 29 to 391 s each on 16 vCPUs (AMD EPYC).", "r²SCAN+rVV10 single point on a slab in our DFT code, with a search for lower electronic states, 2 runs (88 to 97 atoms): 112 to 253 s each on 16 vCPUs (AMD EPYC).", "optB88-vdW single point on a slab in our DFT code, with a search for lower electronic states, 2 runs (88 to 97 atoms): 32 to 90 s each on 16 vCPUs (AMD EPYC, Intel Xeon).", "RPBE single point on a slab in our DFT code, with a search for lower electronic states, 2 runs (88 to 97 atoms): 34 to 48 s each on 16 vCPUs (AMD EPYC).", "searches for saddles and their ends with a learned potential, and not DFT (97 atoms): 10 s on one shared H100.", "rev-vdW-DF2 force constants of an adsorbate by finite differences in our DFT code, 2 runs (97 atoms): 619 to 876 s each on 16 vCPUs (AMD EPYC)."]}